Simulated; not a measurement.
{"formula": "Ag2RhF8", "space_group": "C2/m", "property": "band gap and magnetic moments under pressure", "method": {"name": "r²SCAN, from cells of slightly less and more volume with the shape and atoms relaxed, at 0 K", "program": "dft", "known_error": "In our tests of r²SCAN on nine mostly stiff crystals without moments, the gap's dE/d ln V was on average 1.0 eV from the measured one and its dE/dP 7 meV per GPa, though a soft crystal's error per GPa can be many times that, and those tests say nothing of a magnet's slopes."}, "notes": ["The remaining notes are on the crystal's structure and ground state.", "r²SCAN can choose the wrong magnetic order, or give one to a crystal that really has none."], "caution": "The crystal's structure or ground state is in some doubt; see the notes after the results.", "values": {"gap_slope_with_pressure_meV_per_GPa": 50.4, "gap_slope_with_log_volume_eV": -1.55, "least_direct_gap_slope_with_log_volume_eV": -1.82, "log_moment_slope_with_log_volume": -0.07, "hydrostatic_bulk_modulus_GPa": 30.8}, "structure": {"cell": {"a": 9.084, "b": 7.367, "c": 4.537, "beta": 85.44}, "sites": [["Ag", "4i", 0.3629, 0, 0.2609], ["Rh", "2a", 0, 0, 0], ["F", "4i", 0.1331, 0, 0.311], ["F", "4i", 0.4067, 0, 0.7509], ["F", "8j", 0.1215, 0.1823, 0.8142]], "relaxed_in": "r²SCAN", "starting_structure": "a calculated one from the Alexandria database"}, "ground_state": {"method": "r²SCAN", "program": "dft", "energy_above_hull_meV_per_atom": 43, "band_gap_eV": 0.12, "magnetic_order": "antiferromagnetic"}, "notes_on_the_results": {"notes": ["With 1% less and more volume (steps of 0.01 in ln V), and the shape and atoms relaxed, in the same magnetic order, the pressure changes by +0.33 and −0.29 GPa, which is a bulk modulus of 30.8 GPa. Each 1% of volume changes a by 0.49%, b by 0.31% and c by 0.09%, and the angles too.", "The r²SCAN gap changes by +17 meV when squeezed and by −14 meV when stretched, so dE/d ln V is −1.55 eV and dE/dP is 50.4 meV per GPa.", "The least direct gap changes by +19 meV when squeezed and by −17 meV when stretched, so its dE/d ln V is −1.82 eV and its dE/dP is 58.9 meV per GPa.", "The integral of the spin density's size, which is 0.25 μB per atom, changes by +0.07% when squeezed and by −0.07% when stretched, so d ln m/d ln V is −0.07.", "The remaining notes are on the crystal's structure and ground state.", "Without a U, the gap in r²SCAN of a compound with moments on an open d shell can be several times too narrow.", "The ground state leaves out spin–orbit coupling, which is strong on Rh, and can change or remove the moments, and with them the order and any gap."]}, "run_times": {"this_property": ["r²SCAN relaxation in a fixed cell, 9 runs (22 atoms, 128 k-points, spin-polarised): from 19 s (2 steps) to 36 s (5 steps) on 16 vCPUs (AMD EPYC), summing to 4.2 min.", "r²SCAN single point with band energies, 3 runs (22 atoms, 128 k-points, spin-polarised): from 32 s (bands at 135 k-points) to 39 s (bands at 126 k-points) on 16 vCPUs (AMD EPYC), summing to 1.8 min.", "Together these used 96 vCPU-minutes."]}}